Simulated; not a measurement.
{"series": "A free film of non-polar orthorhombic (Pbcn) Hf0.5Zr0.5O2 with (101) faces, at its crystal's own lattice, bare", "what_changes": "the thickness", "about": "These values are gathered from the members' own records, and the series may have further members that aren't given here. A pair of members is compared in the methods that have both. The methods disagree on it if two put it in opposite orders, each by more than any stated margin, and it's otherwise too close to tell if one is within that margin. Signs are counted likewise. A percentage is null where the mean size is within the margin. Agreement between methods doesn't show that they're right.", "quantities": [{"quantity": "the mean surface energy of its two faces, in J/m²", "methods_and_checks": ["Single points, in VASP unless another code is named, on r²SCAN+rVV10 structures that the learned potential PET-MAD searched, at 0 K with static nuclei. One-shot HSE06 is HSE06's energy and levels on r²SCAN+rVV10's orbitals, without self-consistency. r²SCAN+rVV10's bare surface energies, as means over Wulff shapes, against 17 measured on oxides, nearly all by calorimetry on powders: 28% off on average (our mark is 25%), and 7 are too large in size; the changes between them are 79% off (mark 50%), and 37 of 49 go the right way. This missed our marks. The measurements disagree too: monoclinic ZrO2 has 3.45 J/m² by its heat of solution (Radha et al., 2009), and 1.93 by that of adsorbing water (Drazin and Castro, 2015). r²SCAN+rVV10's shifts of the outer atoms, against 18 from diffraction on TiO2, Al2O3, MgO and ZnO: 64% off on average (our mark is 40%), and 12 are too large in size; 16 of 18 have the right sign. This missed our marks. A search with twice the effort, from another seed, found a lower form, by over 0.02 J/m², in 0 of 40 bare films that keep their phase. The largest gain was 0.00 J/m², or 0% of their mean surface energy. The records give the forms so found, but a film with no such start may have missed as much."], "members": [{"member": "3 layers", "note": "It has left its phase, as it was cut."}, {"member": "5 layers", "note": "A film that we count as having left this phase is 0.02 J/m² lower in r²SCAN+rVV10.", "r²SCAN+rVV10": 1.86, "r²SCAN": 1.66, "PBEsol": 1.54, "LDA": 1.751, "one-shot HSE06": 1.59, "HSE06": 1.586}, {"member": "7 layers", "r²SCAN+rVV10": 1.81, "r²SCAN": 1.611, "PBEsol": 1.488, "LDA": 1.691, "one-shot HSE06": 1.551, "HSE06": 1.545}, {"member": "8 layers", "note": "A film that we count as having left this phase is 0.20 J/m² lower in r²SCAN+rVV10. It narrowly fails our marks itself, but is counted as keeping its phase, since it has a thicker film's faces. Any faces with which it leaves its phase are passed over, so its faces needn't be those that it has at other thicknesses.", "r²SCAN+rVV10": 1.771, "r²SCAN": 1.58, "PBEsol": 1.426, "LDA": 1.598, "one-shot HSE06": 1.523, "HSE06": 1.516}, {"member": "12 layers", "note": "A film that we count as having left this phase is 0.13 J/m² lower in r²SCAN+rVV10. Any faces with which it leaves its phase are passed over, so its faces needn't be those that it has at other thicknesses.", "r²SCAN+rVV10": 1.786, "r²SCAN": 1.594, "PBEsol": 1.44, "LDA": 1.614, "one-shot HSE06": 1.531}], "agreement": {"margin": 0.02, "all methods": {"on_each_member's_sign": {"agree": 4, "disagree": 0}, "on_each_pair's_order": {"agree": 4, "disagree": 0, "too_close_to_tell": 2}}, "r²SCAN against r²SCAN+rVV10": {"on_each_member's_sign": {"agree": 4, "disagree": 0}, "on_each_pair's_order": {"agree": 4, "disagree": 0, "too_close_to_tell": 2}, "mean_difference": -0.196, "mean_absolute_difference_as_percent_of_the_mean_size": 10.8, "mean_absolute_difference_in_changes_between_members_as_percent_of_their_mean_size": 11.7}, "PBEsol against r²SCAN+rVV10": {"on_each_member's_sign": {"agree": 4, "disagree": 0}, "on_each_pair's_order": {"agree": 5, "disagree": 0, "too_close_to_tell": 1}, "mean_difference": -0.333, "mean_absolute_difference_as_percent_of_the_mean_size": 18.4, "mean_absolute_difference_in_changes_between_members_as_percent_of_their_mean_size": 34.7}, "LDA against r²SCAN+rVV10": {"on_each_member's_sign": {"agree": 4, "disagree": 0}, "on_each_pair's_order": {"agree": 5, "disagree": 0, "too_close_to_tell": 1}, "mean_difference": -0.143, "mean_absolute_difference_as_percent_of_the_mean_size": 7.9, "mean_absolute_difference_in_changes_between_members_as_percent_of_their_mean_size": 84.2}, "one-shot HSE06 against r²SCAN+rVV10": {"on_each_member's_sign": {"agree": 4, "disagree": 0}, "on_each_pair's_order": {"agree": 4, "disagree": 0, "too_close_to_tell": 2}, "mean_difference": -0.258, "mean_absolute_difference_as_percent_of_the_mean_size": 14.3, "mean_absolute_difference_in_changes_between_members_as_percent_of_their_mean_size": 24.1}, "HSE06 against r²SCAN+rVV10": {"on_each_member's_sign": {"agree": 3, "disagree": 0}, "on_each_pair's_order": {"agree": 3, "disagree": 0}, "mean_difference": -0.265, "mean_absolute_difference_as_percent_of_the_mean_size": 14.6, "mean_absolute_difference_in_changes_between_members_as_percent_of_their_mean_size": 21.3}}}, {"quantity": "the film's energy over the compound's usual crystal, in meV per cation", "methods_and_checks": ["Single points, in VASP unless another code is named, on r²SCAN+rVV10 structures that the learned potential PET-MAD searched, at 0 K with static nuclei. One-shot HSE06 is HSE06's energy and levels on r²SCAN+rVV10's orbitals, without self-consistency. r²SCAN+rVV10's bare surface energies, as means over Wulff shapes, against 17 measured on oxides, nearly all by calorimetry on powders: 28% off on average (our mark is 25%), and 7 are too large in size; the changes between them are 79% off (mark 50%), and 37 of 49 go the right way. This missed our marks. The measurements disagree too: monoclinic ZrO2 has 3.45 J/m² by its heat of solution (Radha et al., 2009), and 1.93 by that of adsorbing water (Drazin and Castro, 2015). r²SCAN+rVV10's shifts of the outer atoms, against 18 from diffraction on TiO2, Al2O3, MgO and ZnO: 64% off on average (our mark is 40%), and 12 are too large in size; 16 of 18 have the right sign. This missed our marks. A search with twice the effort, from another seed, found a lower form, by over 0.02 J/m², in 0 of 40 bare films that keep their phase. The largest gain was 0.00 J/m², or 0% of their mean surface energy. The records give the forms so found, but a film with no such start may have missed as much."], "members": [{"member": "3 layers", "note": "It has left its phase, as it was cut.", "r²SCAN+rVV10": 1413.8, "r²SCAN": 1218.0, "PBEsol": 1163.8, "LDA": 1400.6, "one-shot HSE06": 1101.3, "HSE06": 1100.8}, {"member": "5 layers", "note": "A film that we count as having left this phase is 0.02 J/m² lower in r²SCAN+rVV10.", "r²SCAN+rVV10": 1082.1, "r²SCAN": 955.1, "PBEsol": 932.8, "LDA": 1088.8, "one-shot HSE06": 894.4, "HSE06": 893.9}, {"member": "7 layers", "r²SCAN+rVV10": 792.3, "r²SCAN": 695.2, "PBEsol": 689.2, "LDA": 811.5, "one-shot HSE06": 647.8, "HSE06": 647.8}, {"member": "8 layers", "note": "A film that we count as having left this phase is 0.20 J/m² lower in r²SCAN+rVV10. It narrowly fails our marks itself, but is counted as keeping its phase, since it has a thicker film's faces. Any faces with which it leaves its phase are passed over, so its faces needn't be those that it has at other thicknesses.", "r²SCAN+rVV10": 697.2, "r²SCAN": 611.9, "PBEsol": 601.3, "LDA": 704.6, "one-shot HSE06": 568.2, "HSE06": 568.0}, {"member": "12 layers", "note": "A film that we count as having left this phase is 0.13 J/m² lower in r²SCAN+rVV10. Any faces with which it leaves its phase are passed over, so its faces needn't be those that it has at other thicknesses.", "r²SCAN+rVV10": 512.1, "r²SCAN": 446.6, "PBEsol": 452.7, "LDA": 537.8, "one-shot HSE06": 408.1}], "agreement": {"margin": 3.0, "all methods": {"on_each_member's_sign": {"agree": 5, "disagree": 0}, "on_each_pair's_order": {"agree": 10, "disagree": 0}}, "r²SCAN against r²SCAN+rVV10": {"on_each_member's_sign": {"agree": 5, "disagree": 0}, "on_each_pair's_order": {"agree": 10, "disagree": 0}, "mean_difference": -114.0, "mean_absolute_difference_as_percent_of_the_mean_size": 12.7, "mean_absolute_difference_in_changes_between_members_as_percent_of_their_mean_size": 13.8}, "PBEsol against r²SCAN+rVV10": {"on_each_member's_sign": {"agree": 5, "disagree": 0}, "on_each_pair's_order": {"agree": 10, "disagree": 0}, "mean_difference": -132.0, "mean_absolute_difference_as_percent_of_the_mean_size": 14.6, "mean_absolute_difference_in_changes_between_members_as_percent_of_their_mean_size": 19.9}, "LDA against r²SCAN+rVV10": {"on_each_member's_sign": {"agree": 5, "disagree": 0}, "on_each_pair's_order": {"agree": 10, "disagree": 0}, "mean_difference": 9.16, "mean_absolute_difference_as_percent_of_the_mean_size": 1.6, "mean_absolute_difference_in_changes_between_members_as_percent_of_their_mean_size": 4.1}, "one-shot HSE06 against r²SCAN+rVV10": {"on_each_member's_sign": {"agree": 5, "disagree": 0}, "on_each_pair's_order": {"agree": 10, "disagree": 0}, "mean_difference": -176.0, "mean_absolute_difference_as_percent_of_the_mean_size": 19.5, "mean_absolute_difference_in_changes_between_members_as_percent_of_their_mean_size": 21.7}, "HSE06 against r²SCAN+rVV10": {"on_each_member's_sign": {"agree": 4, "disagree": 0}, "on_each_pair's_order": {"agree": 6, "disagree": 0}, "mean_difference": -194.0, "mean_absolute_difference_as_percent_of_the_mean_size": 19.4, "mean_absolute_difference_in_changes_between_members_as_percent_of_their_mean_size": 24.4}}}, {"quantity": "the film's gap, in eV", "methods_and_checks": ["Single points, in VASP unless another code is named, on r²SCAN+rVV10 structures that the learned potential PET-MAD searched, at 0 K with static nuclei. One-shot HSE06 is HSE06's energy and levels on r²SCAN+rVV10's orbitals, without self-consistency. The crystals' ionisation energies in HSE06, one-shot or self-consistent, against 9 from photoemission on oxides and GaN: 7% off on average (our mark is 10%), and 3 are too large in size; the changes between them are 71% off (mark 50%), and 24 of 27 go the right way. This missed our marks. A search with twice the effort, from another seed, found a lower form, by over 0.02 J/m², in 0 of 40 bare films that keep their phase. The largest gain was 0.00 J/m², or 0% of their mean surface energy. The records give the forms so found, but a film with no such start may have missed as much. One-shot gaps are wider than self-consistent ones by 10% in TiO2, 32% in CeO2, and within 5% of them in our other compounds that had both."], "members": [{"member": "3 layers", "note": "It has left its phase, as it was cut.", "r²SCAN+rVV10": 4.35, "one-shot HSE06": 5.53, "HSE06": 5.42}, {"member": "5 layers", "note": "A film that we count as having left this phase is 0.02 J/m² lower in r²SCAN+rVV10.", "r²SCAN+rVV10": 4.26, "one-shot HSE06": 5.41, "HSE06": 5.27}, {"member": "7 layers", "r²SCAN+rVV10": 4.32, "one-shot HSE06": 5.5, "HSE06": 5.36}, {"member": "8 layers", "note": "A film that we count as having left this phase is 0.20 J/m² lower in r²SCAN+rVV10. It narrowly fails our marks itself, but is counted as keeping its phase, since it has a thicker film's faces. Any faces with which it leaves its phase are passed over, so its faces needn't be those that it has at other thicknesses.", "r²SCAN+rVV10": 4.37, "one-shot HSE06": 5.57, "HSE06": 5.44}, {"member": "12 layers", "note": "A film that we count as having left this phase is 0.13 J/m² lower in r²SCAN+rVV10. Any faces with which it leaves its phase are passed over, so its faces needn't be those that it has at other thicknesses.", "r²SCAN+rVV10": 4.37, "one-shot HSE06": 5.56}], "agreement": {"margin": 0.05, "all methods": {"on_each_member's_sign": {"agree": 5, "disagree": 0}, "on_each_pair's_order": {"agree": 4, "disagree": 0, "too_close_to_tell": 6}}, "one-shot HSE06 against r²SCAN+rVV10": {"on_each_member's_sign": {"agree": 5, "disagree": 0}, "on_each_pair's_order": {"agree": 4, "disagree": 0, "too_close_to_tell": 6}, "mean_difference": 1.18, "mean_absolute_difference_as_percent_of_the_mean_size": 27.2, "mean_absolute_difference_in_changes_between_members_as_percent_of_their_mean_size": 40.7}, "HSE06 against r²SCAN+rVV10": {"on_each_member's_sign": {"agree": 4, "disagree": 0}, "on_each_pair's_order": {"agree": 3, "disagree": 0, "too_close_to_tell": 3}, "mean_difference": 1.05, "mean_absolute_difference_as_percent_of_the_mean_size": 24.2, "mean_absolute_difference_in_changes_between_members_as_percent_of_their_mean_size": 58.3}}}, {"quantity": "the crystal's ionisation energy through the film's faces, as their mean, in eV", "methods_and_checks": ["Single points, in VASP unless another code is named, on r²SCAN+rVV10 structures that the learned potential PET-MAD searched, at 0 K with static nuclei. One-shot HSE06 is HSE06's energy and levels on r²SCAN+rVV10's orbitals, without self-consistency. The crystals' ionisation energies in HSE06, one-shot or self-consistent, against 9 from photoemission on oxides and GaN: 7% off on average (our mark is 10%), and 3 are too large in size; the changes between them are 71% off (mark 50%), and 24 of 27 go the right way. This missed our marks. A search with twice the effort, from another seed, found a lower form, by over 0.02 J/m², in 0 of 40 bare films that keep their phase. The largest gain was 0.00 J/m², or 0% of their mean surface energy. The records give the forms so found, but a film with no such start may have missed as much. One-shot gaps are wider than self-consistent ones by 10% in TiO2, 32% in CeO2, and within 5% of them in our other compounds that had both."], "members": [{"member": "3 layers", "note": "It has left its phase, as it was cut."}, {"member": "5 layers", "note": "A film that we count as having left this phase is 0.02 J/m² lower in r²SCAN+rVV10.", "r²SCAN+rVV10": 6.73, "one-shot HSE06": 7.48, "HSE06": 7.43}, {"member": "7 layers", "r²SCAN+rVV10": 7.07, "one-shot HSE06": 7.82, "HSE06": 7.8}, {"member": "8 layers", "note": "A film that we count as having left this phase is 0.20 J/m² lower in r²SCAN+rVV10. It narrowly fails our marks itself, but is counted as keeping its phase, since it has a thicker film's faces. Any faces with which it leaves its phase are passed over, so its faces needn't be those that it has at other thicknesses.", "r²SCAN+rVV10": 7.24, "one-shot HSE06": 8.0, "HSE06": 7.98}, {"member": "12 layers", "note": "A film that we count as having left this phase is 0.13 J/m² lower in r²SCAN+rVV10. Any faces with which it leaves its phase are passed over, so its faces needn't be those that it has at other thicknesses.", "r²SCAN+rVV10": 7.29, "one-shot HSE06": 8.04}], "agreement": {"margin": 0.05, "all methods": {"on_each_member's_sign": {"agree": 4, "disagree": 0}, "on_each_pair's_order": {"agree": 5, "disagree": 0, "too_close_to_tell": 1}}, "one-shot HSE06 against r²SCAN+rVV10": {"on_each_member's_sign": {"agree": 4, "disagree": 0}, "on_each_pair's_order": {"agree": 5, "disagree": 0, "too_close_to_tell": 1}, "mean_difference": 0.752, "mean_absolute_difference_as_percent_of_the_mean_size": 10.6, "mean_absolute_difference_in_changes_between_members_as_percent_of_their_mean_size": 1.6}, "HSE06 against r²SCAN+rVV10": {"on_each_member's_sign": {"agree": 3, "disagree": 0}, "on_each_pair's_order": {"agree": 3, "disagree": 0}, "mean_difference": 0.723, "mean_absolute_difference_as_percent_of_the_mean_size": 10.3, "mean_absolute_difference_in_changes_between_members_as_percent_of_their_mean_size": 7.8}}}, {"quantity": "the mean surface stress, in N/m", "methods_and_checks": ["Single points, in VASP unless another code is named, on r²SCAN+rVV10 structures that the learned potential PET-MAD searched, at 0 K with static nuclei. One-shot HSE06 is HSE06's energy and levels on r²SCAN+rVV10's orbitals, without self-consistency. It hasn't been checked against measurements. A search with twice the effort, from another seed, found a lower form, by over 0.02 J/m², in 0 of 40 bare films that keep their phase. The largest gain was 0.00 J/m², or 0% of their mean surface energy. The records give the forms so found, but a film with no such start may have missed as much."], "members": [{"member": "3 layers", "note": "It has left its phase, as it was cut."}, {"member": "5 layers", "note": "A film that we count as having left this phase is 0.02 J/m² lower in r²SCAN+rVV10.", "r²SCAN+rVV10": 4.17}, {"member": "7 layers", "r²SCAN+rVV10": 4.3}, {"member": "8 layers", "note": "A film that we count as having left this phase is 0.20 J/m² lower in r²SCAN+rVV10. It narrowly fails our marks itself, but is counted as keeping its phase, since it has a thicker film's faces. Any faces with which it leaves its phase are passed over, so its faces needn't be those that it has at other thicknesses.", "r²SCAN+rVV10": 3.47}, {"member": "12 layers", "note": "A film that we count as having left this phase is 0.13 J/m² lower in r²SCAN+rVV10. Any faces with which it leaves its phase are passed over, so its faces needn't be those that it has at other thicknesses.", "r²SCAN+rVV10": 3.48}]}]}